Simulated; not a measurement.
{"fragment": "cyclo[C(CH2CH3)CH2CH2CH2CHCH]", "formula": "C8H13", "face": "Ru(0001)", "about": "Part of a network of reactions for the thermal atomic layer deposition of Ru on itself. The slab was cut from the crystal at rev-vdW-DF2's lattice (a = 2.711, c = 4.276 Å), and is 6.4 Å thick, with its lowest 50% of atoms held. In rev-vdW-DF2's tests of this slab with Cl, CO and an adatom, a finer k-mesh than the energies' moved an energy of adsorption by up to 0.01 eV (0.5%), a wider cell (where the site was the same) by 0.01 eV (0.6%), and more held layers by 0.07 eV (3.3%), where the percentages are of those energies' mean size.", "method": "Plane-wave PAW DFT. rev-vdW-DF2 made the structures and vibrations, from starts that learned potentials proposed, and r²SCAN+rVV10, optB88-vdW and RPBE are single points on those structures. optB88-vdW is close kin to rev-vdW-DF2, so their agreement shows little, and RPBE has no dispersion, so it binds large fragments too weakly. A star marks what is adsorbed. Each fragment is alone in its cell on a clean face, where a film that grows is crowded and rough. Energies are electronic, with no zero-point energy unless they say so. The slab is Ru64, with its lowest 32 atoms held, in a cell of 1.02 nm² by 25 Å, with a dipole correction. Its k-mesh is 2×2 shifted for structures and 3×3 shifted for energies, which are extrapolated from a Gaussian smearing of 0.2 eV. Each energy had a search for lower electronic states. rev-vdW-DF2's also tested for a magnet, and the other methods have spin only where it found one. Free molecules and solids were relaxed in rev-vdW-DF2 too, in cells and meshes of their own, and each method has one cutoff for them and the slab. Atoms count as bonded within 1.22 times the sum of their covalent radii plus 0.1 Å, and hollows of different stacking aren't told apart. Wavenumbers are with the slab held still, so by the reduced mass the stretch of a bond to one of its atoms is too low, by up to about half where that atom is much the lighter.", "search": "The learned potential PET-MAD relaxed 64 starts, which were made by docking it at random sites. It then tried 32 changes to the lowest. Another learned potential relaxed 96 more starts. DFT relaxed 4 of the proposed structures.", "known_errors": ["Against 9 binding energies of H, O and small molecules on Ru, Rh and Ir, derived from measurements, the mean absolute error was 0.33 eV (29% of the mean size) in rev-vdW-DF2, 0.49 (43%) in r²SCAN+rVV10, 0.33 (29%) in optB88-vdW and 0.29 (25%) in RPBE. In rev-vdW-DF2, all of them were too strong. RPBE's error is mostly that of NH₃ and two alkanes, which it binds too weakly or not at all. In rev-vdW-DF2, 7 differences between them of over 0.2 eV (0.61 on average) were 25% off, and 100% had the right sign. So rev-vdW-DF2 missed our pass mark (0.2 eV and 25%, with differences under 50% off and 85% right in sign). Trends between faces are barely tested. No measured case had a halogen, a precursor or a large ligand, or was on Mo or a compound.", "A random 75 early fragments were searched again, about three times as hard and from another seed. In rev-vdW-DF2 that found a state over 0.1 eV lower (3% of a mean formation energy) in 6 of them, by at most 0.8 eV. The larger ones among them had had about 50 to 65 starts on PET-MAD, where later ones have 112."], "first_starts_that_became_something_else_on_PET-MAD": {"cyclo[C(CH2CH3)CCHCH2CH2CH2]* + H*": 3, "[CH3][CH2][C]12[CH][CH]1[CH2][CH2][CH2]2*": 1}, "formation_energy_eV": {"reaction": "8 CH4(g) → cyclo[C(CH2CH3)CH2CH2CH2CHCH]* + 9.5 H2(g)", "rev-vdW-DF2": 4.76, "r²SCAN+rVV10": 5.26, "optB88-vdW": 4.85, "RPBE": 8.04, "range": "3.28 eV, 57% of their mean size (0.50 eV without RPBE)", "signs": "agree"}, "in_rev-vdW-DF2": {"bonded": "C to 1 Ru (×2); C to 3 Ru; H to 1 Ru", "bonds_to_the_slab_Å": {"C8–Ru(s)": [2.19], "C9–Ru(s)": [2.44, 2.47, 2.49], "C11–Ru(s)": [2.16], "H17–Ru(s)": [2.0]}, "own_bonds_Å": {"C1–C5": 1.52, "C5–C8": 1.53, "C8–C9": 1.46, "C9–C11": 1.45, "C11–C13": 1.52, "C13–C16": 1.52, "C8–C19": 1.53, "C16–C19": 1.52}, "bader_charge_e": -0.3, "bader_charges_e": {"C1": 0.02, "C5": 0.05, "C8": -0.1, "C9": -0.19, "C11": -0.12, "C13": 0.05, "C16": 0.04, "C19": 0.04}, "work_function_eV": {"clean": 5.3, "with_it": 4.05}, "d_band_centre_of_the_bonded_atoms_when_clean_eV": -1.46, "largest_move_of_a_slab_atom_Å": 0.08, "wavenumbers_cm-1": "73 79 92 137 178 198 211 253 262 306 357 396 408 462 486 539 617 713 740 793 808 851 889 902 951 975 1016 1025 1033 1058 1072 1086 1104 1151 1171 1192 1224 1255 1274 1293 1314 1332 1342 1350 1377 1383 1398 1407 1416 1432 2514 2588 2622 2730 2848 2856 2868 2924 2925 2958 2965 2968 3019", "poses_and_their_eV_above_it_on_the_structures_mesh": [["C to 1 Ru (×2); C to 3 Ru; H to 1 Ru", 0.0], ["C to 1 Ru (×2); C to 3 Ru; H to 1 Ru (×2)", 0.01], ["C to 1 Ru (×2); C to 3 Ru; H to 1 Ru (×2)", 0.05]], "structure_Å": "C1 0.00 0.00 3.07; H2 -0.37 0.62 2.22; H3 0.02 0.68 3.94; H4 -0.75 -0.78 3.25; C5 1.37 -0.60 2.79; H6 1.76 -1.05 3.73; H7 1.27 -1.49 2.11; C8 2.42 0.38 2.26; C9 3.70 -0.23 1.93; H10 3.71 -1.36 1.98; C11 4.99 0.40 2.19; H12 5.78 -0.32 2.43; C13 5.01 1.63 3.07; H14 5.91 2.24 2.86; H15 5.11 1.30 4.13; C16 3.75 2.47 2.96; H17 3.75 3.05 1.99; H18 3.76 3.29 3.70; C19 2.48 1.65 3.10; H20 2.39 1.35 4.16; H21 1.60 2.29 2.89; Ru(s) 2.35 0.61 0.08; Ru(s) 3.73 -1.78 0.01; Ru(s) 5.10 0.61 0.04; Ru(s) 3.73 2.98 -0.01"}, "run_times": ["a search for a fragment's poses with the learned potential PET-MAD (85 atoms): 264 s on 16 vCPUs (AMD EPYC).", "relaxations with a learned potential, and not DFT (85 atoms): 14 s on one shared H100.", "rev-vdW-DF2 relaxation of a slab, 5 runs (64 to 85 atoms): 29 to 89 s each on 16 vCPUs (AMD EPYC).", "rev-vdW-DF2 single point on a slab, with a search for lower electronic states, 3 runs (64 to 85 atoms): 18 to 319 s each on 16 vCPUs (AMD EPYC).", "r²SCAN+rVV10 single point on a slab, with a search for lower electronic states, 2 runs (64 to 85 atoms): 115 to 133 s each on 16 vCPUs (AMD EPYC).", "optB88-vdW single point on a slab, with a search for lower electronic states, 2 runs (64 to 85 atoms): 35 to 50 s each on 16 vCPUs (AMD EPYC).", "RPBE single point on a slab, with a search for lower electronic states, 2 runs (64 to 85 atoms): 31 to 39 s each on 16 vCPUs (AMD EPYC).", "rev-vdW-DF2 force constants of an adsorbate by finite differences in the DFT code, 4 runs (85 atoms): 378 to 600 s each on 16 vCPUs (AMD EPYC)."]}